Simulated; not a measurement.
{"formula": "CuNpF6", "space_group": "P-1", "property": "band gap", "method": {"name": "HSE06, without phonons or spin–orbit coupling", "program": "dft", "known_error": "We have no test on such magnets, and in our tests on four magnetic dioxides of actinides HSE06 missed the measured gap by 0.3 eV on average."}, "notes": ["The least direct gap is taken within one spin.", "Excitations within a partly filled d shell can absorb light far below this gap.", "Spin–orbit coupling, which is left out, splits a partly filled f shell, and may change this gap markedly.", "Coordinates of k are in the reciprocal axes of the conventional cell.", "The remaining notes are on the crystal's structure and ground state.", "A partly filled 5f shell has several states in r²SCAN, and a calculation can end in one that is up to 0.1 eV per atom above the lowest, with another gap and another ranking of the magnetic orders. An order of the 5f electrons can distort a crystal far more here than it really does: in our tests it strained a cubic one by 3.5%.", "The ground state's moments on neptunium are the spins alone, without the orbital moments that spin–orbit coupling brings. The real moments on neptunium, and their order, may be quite different, or they may vanish.", "r²SCAN puts the filled 5f levels of neptunium too high and the empty ones too low, so the real gap may be much wider than r²SCAN's, as it was by 1.5 to 2 eV in our tests of three dioxides.", "r²SCAN can choose the wrong magnetic order, or give one to a crystal that really has none."], "values": {"band_gap_eV": 3.67, "gap_type": "indirect", "valence_top_at": "zone-boundary point k = (0.5, 0, 0.5)", "conduction_bottom_at": "zone-boundary point k = (0.5, 0.5, 0)", "least_direct_gap_eV": 3.71, "least_direct_gap_at": "zone-boundary point k = (0.5, 0, 0.5)", "band_gap_with_spin_orbit_eV": null}, "structure": {"cell": {"a": 5.15, "b": 5.224, "c": 5.659, "alpha": 89.79, "beta": 64.18, "gamma": 63}, "sites": [["Cu", "1a", 0, 0, 0], ["Np", "1g", 0, 0.5, 0.5], ["F", "2i", 0.1287, 0.0995, 0.2421], ["F", "2i", 0.1463, 0.2304, 0.7677], ["F", "2i", 0.4995, 0.3999, 0.2561]], "relaxed_in": "r²SCAN", "starting_structure": "a calculated one from the Open Quantum Materials Database"}, "ground_state": {"method": "r²SCAN", "program": "dft", "energy_above_hull_meV_per_atom": 50, "band_gap_eV": 0.75, "band_gap_with_spin_orbit_eV": 0.63, "magnetic_order": "ferrimagnetic"}, "notes_on_the_results": {"notes": ["Both edges belong to the majority spin.", "HSE06 with spin–orbit coupling isn't set up here for magnets. The change that the coupling makes in r²SCAN would leave a gap of 3.55 eV, but what it does to this partly filled shell there needn't hold in HSE06.", "The remaining notes are on the crystal's structure and ground state.", "The crystal's relaxation began in space group R-3 with 8 atoms in the primitive cell, and didn't keep that symmetry."]}, "run_times": {"this_property": ["HSE06 single point with band energies, 2 runs (8 atoms, 4×4×4 k-mesh, bands at 2 k-points, spin-polarised): 1.9 to 2.4 min each on 16 vCPUs (AMD EPYC).", "PBEsol+U single point, 2 runs (8 atoms, 3×3×3 k-mesh, spin-polarised): 6 to 39 s each on 4 vCPUs (AMD EPYC).", "PBEsol+U search for the lowest filling of the orbitals (8 atoms, 3×3×3 k-mesh, spin-polarised, light settings): 27 s on 4 vCPUs (AMD EPYC).", "Together these used 73 vCPU-minutes."]}}